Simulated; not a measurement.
{"defect": "a vacancy of Ti", "place": "in the electrode's outer plane at interface 1", "stack": "monoclinic HfO₂(001) between Ti₃AlC(001) electrodes", "series": ["The electrode's outermost Ti site at interface 1, in a stack of monoclinic HfO₂(001) between Ti₃AlC(001) electrodes, by what takes it", "A vacancy of Ti, in a stack of monoclinic HfO₂(001) between Ti₃AlC(001) electrodes, by its depth"], "model": "The clean cell has 276 atoms and an area of 132 Å², with sides of 11.5 and 11.6 Å. It repeats the electrode and the oxide with no vacuum, so it's a shorted capacitor with two interfaces, whose outer planes of metal are 18.8 Å apart. The electrode is 5 atomic planes of cubic antiperovskite Ti₃AlC(001), ending in its planes of Ti and Al, as a stand-in for TiAlC. It's strained by −1.7% and −3.0% in the plane, to fit the oxide, which has r²SCAN's lattice. The oxide has its exact formula, with no further oxygen for the electrode. From interface 1 to 2, its planes of 10 cations have 10, 20, 20, 20, 20, 20 and 10 O atoms before, between and after them. The learned potential PET-MAD annealed its faces from 2200 K, with springs that kept the electrode whole and the layers from mixing. r²SCAN took the lowest of 2 such stacks, tried 14 local disturbances on it (none of the last round lowered it by over 0.06 eV), and relaxed its atoms and period. It is one model, and a real interface has many structures.", "method": "Plane-wave PAW DFT, with waves that fade out about a cutoff of 510 eV and end at 561, a shifted 2×2×1 k-mesh and 0.2 eV of Gaussian smearing, extrapolated to none. The meta-GGA r²SCAN relaxed all the atoms. The screened hybrid HSE06, the meta-GGA LAK and the GGA PBEsol are single points on its structures. Each functional's last run had a search for lower electronic states, and a free spin unless a note says otherwise. A hybrid gives the oxide the widest gap of these, and is the least suited to the metal. The learned potential PET-MAD relaxed 22 starts at this site. r²SCAN relaxed 3 of the resulting forms. Before r²SCAN's lowest form was chosen, another learned potential relaxed 64 distortions of the best so far, and r²SCAN relaxed 3 of the new forms that it gave. The lattice is the clean stack's. Every formation energy includes r²SCAN's step to a 4×4×1 mesh, which is −0.02 eV. The oxide's band edges are its bulk's in the same functional, lined up by the potential at its inner atoms. The cell is neutral, so any charge on the defect comes from the electrodes, whose Fermi level sets it. Every value is for this cell's 7.5 × 10¹³ defects per cm², with no correction to a lone defect. Inside the oxide that density favours smaller charges, lowers a positive defect's levels and raises a negative one's. No value has vibrations or temperature.", "known_errors": "Against 10 measured barriers for electrons, in stacks with stoichiometric interfaces, HSE06 was 1.34 eV off on average (42% of their size), mostly too low. That failed our check, as it did no better between like cases than predicting no change. Against 8 measured barriers for electrons, in stacks with oxidised interfaces, HSE06 was 0.80 eV off on average (25% of their size), mostly too low. That failed our check, as it did no better between like cases than predicting no change. A defect's shift of the barrier had the measured sign in 9 of 9 cases in HSE06, as a median over sites, though 7 of those medians were under 0.1 eV. No formation energy or size of a shift was checked. Where this model's barriers differ from a real gate's, a defect inside the oxide can take another charge there, and its energy differs by about its charge times that. In r²SCAN, doubling the cell's area (at one k-point) lowered the formation energies of charged defects inside the oxide by 0.07 to 0.21 eV in HfO₂ (four cases, averaging 3.5% of their mean size) and by 0.4 to 0.5 eV in SiO₂ (three, 23%). It moved two in amorphous Al₂O₃ by −0.1 and +0.7 eV, the second of which had rebuilt the small cell's glass, and two at an interface by up to 0.06 eV. A harder search, from other random starts, agreed within 0.02 eV in 22 of 23 sampled cases, and lowered one O vacancy in a glass by 1.4 eV (23%). Both used only PET-MAD. Further starts from another learned potential lowered 5 of 50 cases by over 0.1 eV, by a median of 0.4 eV (19%) and up to 4.8, and the method says whether this case had those. No search annealed, so a lower form can still be missed, above all in a glass.", "notes": ["In r²SCAN O105 has left its site, 2.0 Å from the electrode's outer plane at interface 1, for a place 1.9 Å away and 1.9 Å from the electrode's outer plane at interface 1. So the values are of the defect together with that rearrangement.", "The barrier's shift is this form's, and not the defect's in general. In r²SCAN another form, in which no atom has left its site, is 0.34 eV higher, and at this cell's density shifts it by +0.18 eV instead of +0.02.", "In PBEsol the oxide's inner atoms hold a little charge at the Fermi level, in the tails of the electrode's states or in states of their own.", "With a free spin HSE06 makes a false magnet of this electrode (0.12 μB on its average atom), so its values here have no spin.", "In LAK and r²SCAN the spins of far atoms differ from the clean stack's, which adds noise to that energy."], "conventions": "A formation energy exchanges atoms with hcp Ti. A solid element has its r²SCAN structure and no spin, and a hybrid's energy for a metal is a doubtful zero. Edges and peaks count from the Fermi level, and the near atoms' places from the defect, with z rising through the oxide from interface 1 to 2. The barrier runs from the Fermi level to the oxide's conduction edge. The bands' shift fades towards a far electrode because the two are shorted. The barrier's shift follows that of the bands back to the nearer interface, and a positive one raises the electrode's effective work function.", "the_site_in_the_clean_stack_in_r²SCAN": [{"atom": "Ti95", "bonds_angstrom": ["O 1.96", "C 2.14", "Al 2.65", "Al 2.73", "Al 2.91", "Al 3.11"], "bader_charge": 1.27}], "formation_energy_eV": {"HSE06": 2.92, "LAK": 2.78, "r²SCAN": 2.88, "PBEsol": 2.97}, "electron_barrier_of_the_clean_interface_eV": {"HSE06": 0.85, "LAK": 0.69, "r²SCAN": 0.57, "PBEsol": 0.41}, "shift_of_that_barrier_eV": {"HSE06": 0.03, "LAK": 0.02, "r²SCAN": 0.02, "PBEsol": 0.01}, "agreement_of_the_functionals": {"formation_energy": "the same sign in all, with a spread of 0.19 eV, or 7% of its mean size", "shift_of_the_barrier": "within 0.02 eV of zero in some, with a spread of 0.02 eV"}, "relaxed_structure": {"r²SCAN": {"bonds_angstrom": {"O105": {"Al87": 1.9, "Hf115": 2.0, "Hf111": 2.12}, "C80": {"Ti79": 2.01, "Ti67": 2.01, "Ti78": 2.03, "Ti59": 2.03, "Ti55": 2.13}, "Al93": {"Ti86": 2.72, "Ti67": 2.73, "Ti81": 2.82, "Ti78": 2.83, "Ti92": 2.85, "Ti75": 2.96, "Ti57": 2.98, "Hf114": 3.34}, "Al94": {"Ti86": 2.68, "Ti78": 2.74, "Ti79": 2.76, "Ti90": 2.76, "Ti77": 2.8, "Hf109": 2.85, "Ti71": 2.87, "Ti88": 2.93}, "Al87": {"O105": 1.9, "Ti67": 2.76, "Ti59": 2.79, "Ti68": 2.91, "Ti81": 2.93, "Ti69": 3.14}, "Al96": {"O100": 1.88, "Ti74": 2.75, "Ti59": 2.76, "Ti60": 2.8, "Ti79": 2.81, "Ti90": 3.08, "Ti92": 3.16}}, "distances_across_the_vacancy_angstrom": {"C80–Al93": {"now": 3.3, "clean": 3.38}, "C80–Al94": {"now": 3.34, "clean": 3.39}, "O105–Al96": {"now": 4.06, "clean": 3.41}, "O105–Al87": {"now": 1.9, "clean": 3.44}, "C80–Al87": {"now": 3.35, "clean": 3.53}, "C80–Al96": {"now": 3.57, "clean": 3.56}}, "new_bonds_between_host_atoms_angstrom": {"Al87–O105": 1.9, "O105–Hf111": 2.12}, "broken_bonds_angstrom": {"O105–Hf109": 4.16}, "largest_move_of_a_host_atom_angstrom": {"within 5 Å": 1.92, "beyond": 0.22}, "near_atoms_angstrom": {"C80": [-0.15, -0.22, -2.11], "Al93": [-0.16, 2.42, -0.13], "Al94": [2.62, -0.09, -0.26], "O105": [-1.93, 0.0, 1.84], "Al87": [-2.67, -0.03, 0.09], "Ti78": [1.28, 1.22, -2.25], "Ti79": [1.21, -1.68, -2.02], "Ti67": [-1.57, 1.2, -2.13], "Ti59": [-1.59, -1.64, -1.93], "Al96": [-0.2, -3.14, -0.07], "Hf109": [2.15, -0.42, 2.53], "O100": [-1.05, -3.04, 1.6], "Hf115": [-1.35, -1.55, 2.97], "Ti86": [2.56, 2.58, -0.06], "O124": [0.61, -1.26, 3.7], "Ti90": [2.86, -2.82, 0.09], "Hf111": [-2.43, 1.9, 2.64], "Ti81": [-2.94, 2.88, -0.04], "Ti55": [-0.22, -0.26, -4.24], "Hf114": [1.1, 3.23, 2.86], "Ti75": [1.33, 4.12, -2.05], "Ti77": [4.21, 1.28, -2.11], "Ti57": [-1.51, 4.09, -2.19], "Ti68": [-4.4, 1.22, -1.88], "Ti71": [4.14, -1.63, -2.16], "Ti69": [-4.39, -1.6, -2.02], "Ti74": [1.27, -4.56, -1.91], "Ti60": [-1.56, -4.49, -2.11], "Ti92": [-0.11, 5.26, 0.05], "Ti88": [5.53, -0.38, -0.05]}}}, "other_minima_without_the_electronic_search": {"r²SCAN": [{"eV_higher": 0.15, "spin_in_the_oxide_muB": 0.1}, {"eV_higher": 0.34, "spin_in_the_oxide_muB": 0.1}, {"eV_higher": 0.6, "spin_in_the_oxide_muB": 0.2}, {"eV_higher": 0.84, "spin_in_the_oxide_muB": 0.3}]}, "electrons": {"HSE06": {"oxide_edges_nearest_the_defect_in_the_clean_stack_eV": {"valence": -4.83, "conduction": 0.85}, "bader_charges": {"O105": -1.55, "C80": -2.12, "Al93": -0.82, "Al94": -0.98, "Al87": 0.03, "Al96": -0.27}, "their_changes_from_the_clean_stack": {"O105": -0.13, "C80": 0.26, "Al93": 0.34, "Al94": 0.27, "Al87": 0.99, "Al96": 0.02}, "shift_of_the_oxide's_bands_eV_by_distance_from_that_interface": {"4 Å": 0.04, "7 Å": 0.02, "9 Å": 0.01, "12 Å": 0.01, "15 Å": 0.0}}, "LAK": {"oxide_edges_nearest_the_defect_in_the_clean_stack_eV": {"valence": -4.11, "conduction": 0.69}, "bader_charges": {"O105": -1.54, "C80": -2.2, "Al93": -1.12, "Al94": -1.23, "Al87": -0.19, "Al96": -0.5}, "their_changes_from_the_clean_stack": {"O105": -0.14, "C80": 0.28, "Al93": 0.36, "Al94": 0.32, "Al87": 1.04, "Al96": 0.05}, "spin_on_the_near_atoms_muB": 1.11, "shift_of_the_oxide's_bands_eV_by_distance_from_that_interface": {"4 Å": 0.04, "7 Å": 0.01, "9 Å": 0.01, "12 Å": 0.01, "15 Å": 0.0}}, "r²SCAN": {"oxide_edges_nearest_the_defect_in_the_clean_stack_eV": {"valence": -4.02, "conduction": 0.57}, "bader_charges": {"O105": -1.53, "C80": -2.06, "Al93": -0.9, "Al94": -1.02, "Al87": -0.03, "Al96": -0.31}, "their_changes_from_the_clean_stack": {"O105": -0.14, "C80": 0.24, "Al93": 0.32, "Al94": 0.28, "Al87": 1.0, "Al96": 0.03}, "spin_on_the_near_atoms_muB": 1.05, "shift_of_the_oxide's_bands_eV_by_distance_from_that_interface": {"4 Å": 0.04, "7 Å": 0.02, "9 Å": 0.01, "12 Å": 0.01, "15 Å": 0.0}}, "PBEsol": {"oxide_edges_nearest_the_defect_in_the_clean_stack_eV": {"valence": -3.56, "conduction": 0.41}, "bader_charges": {"O105": -1.49, "C80": -1.93, "Al93": -0.68, "Al94": -0.81, "Al87": 0.11, "Al96": -0.13}, "their_changes_from_the_clean_stack": {"O105": -0.15, "C80": 0.22, "Al93": 0.26, "Al94": 0.21, "Al87": 0.92, "Al96": 0.02}, "spin_on_the_near_atoms_muB": 0.01, "shift_of_the_oxide's_bands_eV_by_distance_from_that_interface": {"4 Å": 0.02, "7 Å": 0.01, "9 Å": 0.0, "12 Å": 0.0, "15 Å": 0.0}}}, "run_times": ["search of the defect's forms with the learned potential PET-MAD (275 atoms): 221 s on 16 vCPUs (AMD EPYC).", "relaxation with r²SCAN (276 atoms): 187 s on 16 vCPUs (AMD EPYC).", "single point with r²SCAN, 2 runs (276 atoms): 1,720 to 3,830 s each on 32 vCPUs (AMD EPYC).", "relaxation with r²SCAN, 7 runs (275 to 276 atoms): 939 to 4,667 s each on 32 vCPUs (AMD EPYC, AMD EPYC 9755).", "relaxations with a learned potential, and not DFT (275 atoms): 12 s on one shared H100.", "single point with r²SCAN, 2 runs (275 atoms): 88 to 92 s each on one H100.", "single point with r²SCAN (276 atoms): 109 s on one H200.", "single point with HSE06, 2 runs (276 atoms): 100 to 821 s each on one H200.", "single point with HSE06 (275 atoms): 102 s on one H100.", "single point with LAK (276 atoms): 1,757 s on 32 vCPUs (AMD EPYC).", "single point with LAK (275 atoms): 111 s on one H100.", "single point with PBEsol (276 atoms): 1,761 s on 32 vCPUs (AMD EPYC).", "single point with PBEsol (275 atoms): 99 s on one H100."]}